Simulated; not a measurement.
{"film": "Rh", "face": "Rh(111)", "precursor": "Rh(EtCp)(CO)2", "co_reactants": ["H2O2"], "abbreviations": {"EtCpH": "1-ethylcyclopentadiene, C7H10", "EtCp": "ethylcyclopentadienyl, C7H9"}, "about": "A calculated cycle of thermal atomic layer deposition (ALD), in growth on one face of the film itself, so it says nothing of nucleation on another material. Its values are calculated, and use a measurement only where they say so. The precursor and the process may never have been tried, and volatility wasn't calculated. * marks an adsorbed species, (g) a gas and (s) a solid. Formulas show which atoms are joined, and no multiple bonds.", "caveat": "In rev-vdW-DF2's tests of this slab with Cl, CO and an adatom, a finer k-mesh than the energies' moved an energy of adsorption by up to 0.01 eV (0.6%), a wider cell (where the site was the same) by 0.04 eV (2.1%), and more held layers by 0.06 eV (3.0%), where the percentages are of those energies' mean size. The clean slab has no moment in rev-vdW-DF2, but r²SCAN+rVV10 has a magnetic state that is 3 meV an atom lower, which isn't used.", "series": ["Thermal ALD on Rh(111) with H2O2, in which the metal's precursor changes", "Thermal ALD on Rh(111) from Rh(EtCp)(CO)2, in which the co-reactant changes", "Thermal ALD from Rh(EtCp)(CO)2 and H2O2, in which the film or its face changes"], "conditions": "Rh(EtCp)(CO)2 at 10 Pa for 2 s, then H2O2 at 100 Pa for 10 s, each followed by 5 s in vacuum.", "method": {"slab": "The slab was cut from the crystal at rev-vdW-DF2's lattice (a = 3.811 Å), and is 6.6 Å thick, with its lowest 50% of atoms held.", "dft": "Plane-wave PAW DFT in our DFT code. Each adsorbed fragment and each step was calculated alone on a slab about 11 to 14 Å wide. Learned potentials proposed poses and paths, and rev-vdW-DF2 gave the structures and the adsorbates' harmonic vibrations. r²SCAN+rVV10, optB88-vdW and RPBE are single points on those. optB88-vdW is close kin to rev-vdW-DF2, so their agreement shows little. RPBE has no dispersion, and can leave a molecule unbound on those structures, which acts as a false barrier to its landing, so its kinetics means little for bulky precursors.", "network": "The steps were listed by rule: the loss of each ligand, the scissions of small fragments, chosen transfers of H and of ligands, and the ways to volatile products. A step outside that list may be faster. A metal complex or silane that any of our cycles doses is taken only in the pose in which it lands, even where a step makes it on the face. Some have a form that is lower by 0.2 to about 2 eV, so such a step can be far too slow. A larger ligand breaks down only by the one or two routes that a rough search with the learned potential PET-MAD found easiest, and takes H in one order. That choice matters: for one Ru precursor, adding other cycles' carbon fragments cut the growth 7 to 600 times, and the precursor's own deposition thousands of times.", "rates": "Harmonic transition-state theory, on the adsorbates' own modes less a saddle's lowest, with those under 50 cm⁻¹ raised to that, and ideal gases with their full entropy. There's no tunnelling, and equivalent paths count once. Diffusion and a molecule's landing in its adsorbed state are assumed to have no barrier. An atom joins or leaves a solid, with no barrier, as a bare adatom. On a flat face a lone one usually lies well above the solid, so the last ligand may leave more easily at a real step or island. A metal atom can also do so with one of the face's O, as at a kink, and in a further run with one halogen. Either can give etching, which may or may not be real. Where DFT's layers of a compound film's own elements, or of Al or Zn, gather into islands, atoms also pass straight between those and the solids, which can speed etching as well as growth, though a step's values are a lone adatom's. Other atoms first have to leave theirs.", "simulation": "Our own mean-field rate equations, with 15 sites a nm² and nothing fitted to measurements, ran from the clean face for up to 100 cycles. Residues can go on building up for thousands, so even a growth that isn't marked as still changing may later fall, or stop. By-products never return, one with a metal, Si or B but no C or H leaves no faster than its vapour pressure in that functional allows (where it isn't also a reactant, and the calculated solids and 100 Pa of O2 can make it up; RPBE's is often many powers of ten above the others', and can give false etching), and the face keeps its structure. In a cycle, residues stay on top and block the face, and a solid that their chemical potentials favour is only noted. The precursor was also run by itself, on the steps that all its cycles on this face share, and once more with its metal's carbides, nitrides, oxides and phosphides free to grow and one atomic layer of the film within reach. Any carbon of its own can also become graphite, with no barrier, in a third such run, and in no other. In those three its own O, and its N except on a nitride, are crowded as its other fragments are. No other solid has a surface of its own, so the model can miss the growth of an oxide that ends a real window. The cycles ended sooner only where they repeated exactly, or were very slow to integrate. Any others are marked as still changing if their deposit varied by over 5% plus 0.005 atoms a nm² in the last 30, unless they swing. A swing's mean can depend on the time steps. Bare foreign adatoms that are under 1e-20 a site name no solid, unless the face also holds islands of them, or bare carbon chains.", "crowding": "A fragment's binding weakens as in DFT's layers of it, or of one with the same two or more atoms other than H, and steeply beyond the densest, which a small cell can make too sharp for a large ligand. Any other, and NH3, is raised by the layer's spreading pressure times its van der Waals footprint, and if it's volatile by at most its binding. Any attraction in DFT's layers is left out, unless single atoms gather into islands. A gas with a calculated vapour pressure counts as volatile above 1e-4 Pa, a sharp switch that can itself start or stop the growth. Only this cycle's own layers lend their curves, so another cycle on this face may crowd the same fragment differently. A molecule that may lie on top of the layer takes almost no room, so one that evaporates slowly can pile up past a layer. A metal complex's saddle is raised as its reactants are, and any other by the mean of its two sides. There are no hydrogen bonds between unlike species, so NH3 and H2O are hindered too much. In 5678 of our rev-vdW-DF2 calculations of a fragment or a saddle in a layer of another, made after this rule was chosen, the mean rise was 0.52 eV, and 0.80 eV by this rule, whose mean error was 0.50 eV (77% of the rises' mean size). 40% of those layers were of O, CO, Cl or F, and 75% on pure metals. A full layer can jam, since a step's products need their whole size in it, which can give a false lack of growth. Growth can be very sensitive to those sizes: making one residue 7% smaller cut one cycle's a hundredfold, and giving fragments that differ only in H their own sizes, in place of one, moved some onsets by over 200 K, in several functionals alike. The model also assumes that H crowds only H, that bare metal atoms crowd only each other, that a co-reactant's own O, N, halogen, Si, B, Al or Zn species crowd only each other (but for O beside a halide or oxide precursor), and that all the rest crowd each other. In DFT's layers those groups do crowd each other. The assumption stands in for a real layer's defects and for reactions on top of it, so the groups' amounts can add up to more than a real face holds. One further run has a single group. Where a layer was calculated in two cells, and its lone fragment binds more strongly in the wider one than in the narrower, that gain counts as part of the crowding here, also for the fragments that take its curve, and so isn't in the printed steps."}, "checks_against_measurements": ["This model missed our pass mark against published processes (70% of each outcome right, and temperatures within 50 K, better than guessing their median and 75% in order). So did an earlier version, whose cases guided its changes. It ran at its own doses, on flat faces, and is fitted to no case, but wasn't built blind to any. Growth counted, self-limited or not, at any temperature that the paper tried, unless one foreign solid stayed favoured. The figures are rev-vdW-DF2's. Its new cases are too few for a pass. Of 6 processes that grew the metal, it grew it in 3, but all of those are just old cases with one more dose. In 6 that grew an oxide or a nitride, it grew no metal, but nothing else either. For 7 precursors, its temperatures of decomposition were a mean 219 K from the published ones (42% of the absolute temperature; +162 K with its sign), or 120 K (23%; +40 K) if their carbon can become graphite, against 85 K for guessing their median. Many of the published ones are only upper bounds, and one is disputed. On the old cases, which are no test of the changes, it grew the metal in 19 of the 24 that did (RPBE in 4, and rev-vdW-DF2 in 2 if every adsorbate crowds every other), and wrongly in 3 of the 11 that didn't. It was off by 78 K (16%; +58 K) in 18 lowest reported temperatures of growth, against 47 K for guessing, and by 267 K (50%; +255 K) in 8 of decomposition, or 126 K (24%; +37 K) with graphite, against 86 K. Temperatures outside 50 to 650 °C count as those ends, and without graphite 9 of the 15 precursors didn't decompose below 650 °C. Most of the processes that grew the metal burn the ligands of Ru, Rh or Ir, and none confirms the model's growth from a chloride, or of a silicide or an aluminide.", "Against the tabulated enthalpies of 26 whole reactions of 12 precursors (halides, carbonyls and RuO₄), for each molecule of precursor, the mean absolute error was 1.57 eV (47% of the mean size) in rev-vdW-DF2, 1.59 (47%) in r²SCAN+rVV10, 1.94 (57%) in optB88-vdW and 1.76 (52%) in RPBE. Every one was too far uphill in every method, so the methods' spread doesn't show this error. VASP repeated three of them in all but RPBE, and was a further 0.05 to 0.36 eV uphill (2% to 13% of the error). In rev-vdW-DF2, 93 differences between them of over 0.3 eV (5.1 on average) were 15% off, and 95% had the right sign. So rev-vdW-DF2 missed our pass mark (0.5 eV and 15%). For 3 that burn two precursors' ligands, the mean absolute error was 5.53 eV (8.9% of the mean size) in rev-vdW-DF2, 4.46 (7.1%) in r²SCAN+rVV10, 5.67 (9.1%) in optB88-vdW and 4.88 (7.8%) in RPBE. So rev-vdW-DF2 missed our pass mark (the same).", "Against 15 barriers of small molecules on Ru, Rh, Ir and NiAl, derived from measurements (three are those of functionals that match molecular beams, one of them RPBE), the mean absolute error was 0.41 eV (46% of the mean size) in rev-vdW-DF2, 0.50 (55%) in r²SCAN+rVV10, 0.35 (39%) in optB88-vdW and 0.16 (18%) in RPBE. On average rev-vdW-DF2 put the 7 from the gas 0.56 eV (77%) too low, the 5 splittings on the surface 0.29 eV (31%) too low and the 3 recombinations 0.28 eV (22%) too high. In rev-vdW-DF2, 29 differences between them of over 0.2 eV (0.87 on average) were 58% off, and 86% had the right sign. So rev-vdW-DF2 missed our pass mark (0.2 eV and 25%, with differences under 50% off and 85% right in sign). RPBE met it. Trends between faces are barely tested. No measured case had a halogen, a precursor or a large ligand, or was on Mo or a silicide.", "Against 9 binding energies of H, O and small molecules on Ru, Rh and Ir, derived from measurements, the mean absolute error was 0.33 eV (29% of the mean size) in rev-vdW-DF2, 0.49 (43%) in r²SCAN+rVV10, 0.33 (29%) in optB88-vdW and 0.29 (25%) in RPBE. In rev-vdW-DF2, all of them were too strong. RPBE's error is mostly that of NH₃ and two alkanes, which it binds too weakly or not at all. In rev-vdW-DF2, 7 differences between them of over 0.2 eV (0.61 on average) were 25% off, and 100% had the right sign. So rev-vdW-DF2 missed our pass mark (0.2 eV and 25%, with differences under 50% off and 85% right in sign). Trends between faces are barely tested. No measured case had a halogen, a precursor or a large ligand, or was on Mo or a compound."], "this_network": {"fragments": 103, "steps": {"with a saddle": 172, "with no saddle on their lowest proposed path": 1, "with an estimated top": 4, "left out for want of a value": 1}, "layers": 11, "left_out": ["CH2* + O* → CH* + OH*"]}, "how_steps_are_given": "Each functional's list is the reaction energy and the barrier (electronic, in eV), and log10 of the rate constant per second at 200, 300 and 400 °C. All are for the bare face, and count from reactants that lie apart, so crowding changes them. A rate is the constant times each reactant's coverage, and a landing's is for one site at its dose's pressure. The bonds and the prefactor are rev-vdW-DF2's, and the prefactor goes with the electronic barrier at 300 °C. The lists of fastest steps rank only scissions, chosen transfers and desorption, and not additions or most other reverse steps, which may be faster.", "cycle": {"simulation": "rev-vdW-DF2's at 325 °C", "outcome": "self-limited growth", "its last cycle's balance for each Rh atom, to two figures, without traces but with side reactions, which an endless supply of gas can make huge": "Rh(EtCp)(CO)2(g) + 30 H2O2(g) → Rh(s) + 0.26 cyclo[C(CHCH3)CHCHCHCH](g) + 6.1 CO2(g) + 1.1 CO(g) + 2.5 H2(g) + 8.7 O2(g) + 31 H2O(g)", "doubt": "For its gases to leave at 325 °C, the model's crowding has to weaken their binding: cyclo[C(CHCH3)CHCHCHCH]'s by at least 1.2 eV. On a real face they may stay, or react in another way.", "route": "One closed route along that cycle's net flows, for one unit of Rh. Others run beside it, so its net reaction needn't be the balance.", "net": {"reaction": "Rh(EtCp)(CO)2(g) + 41/2 H2O2(g) → Rh(s) + 9 CO2(g) + 25 H2O(g)", "electronic energy, and free energy at 200, 300 and 400 °C with each gas at 1 bar, in eV": {"rev-vdW-DF2": [-63.92, -72.16, -73.79, -75.38], "r²SCAN+rVV10": [-66.19, -74.43, -76.06, -77.65], "optB88-vdW": [-63.8, -72.05, -73.68, -75.26], "RPBE": [-65.48, -73.73, -75.36, -76.94]}, "agreement": "The functionals agree on the sign at 300 °C, where they differ by up to 2.38 eV, or 3% of its mean size.", "by_other_methods": {"about": "Enthalpy at 298 K, partly from measurement. The gases and the solid's free atoms are in each method, in Gaussians, with rev-vdW-DF2's vibrations. The atoms condense by their elements' measured enthalpies of sublimation (CRC Handbook, 2000), and a compound forms from its elements in rev-vdW-DF2. It has no spin–orbit coupling, whose lowering of a heavy atom would put deposition further downhill. No rate or simulation uses it. Against the tabulated enthalpies of 12 reductions of gaseous halides and oxides by H₂, the mean absolute error was 0.46 eV (20% of the mean size) in ωB97M-V, 0.55 (23%) in ωB97M(2) and 0.35 (15%) in CCSD(T). So ωB97M-V missed our pass mark (0.5 eV and 15%). On the 26 reactions by which the slabs' methods were checked, the mean absolute error was 0.72 eV (21% of the mean size) in ωB97M-V, 0.85 (25%) in ωB97M(2) and 0.32 (9.4%) in CCSD(T). On the 3 that burn ligands, the mean absolute error was 1.68 eV (2.7% of the mean size) in ωB97M-V, 1.68 (2.7%) in ωB97M(2) and 0.32 (2.1%) in CCSD(T) (on the 1 that gave a value). No scored case had Rh or Ir.", "enthalpy_at_25_°C_eV": {"CCSD(T)": -68.4, "ωB97M-V": -67.75, "ωB97M(2)": -68.13}}}, "doses": [{"dose": "Rh(EtCp)(CO)2", "sum": "Rh(EtCp)(CO)2(g) + 9/2 O* → Rh(s) + CCHCHCHCCHC* + 2 CO2(g) + 5/2 H2O(g)", "steps": [{"step": "Rh(EtCp)(CO)2(g) → Rh(EtCp)(CO)2*", "rev-vdW-DF2": [-3.37, 0.0, 3.7, 3.7, 3.6], "r²SCAN+rVV10": [-3.89, 0.0, 3.7, 3.7, 3.6], "optB88-vdW": [-3.41, 0.0, 3.7, 3.7, 3.6], "RPBE": [-1.35, 0.0, 3.7, 3.7, 3.6]}, {"step": "Rh(EtCp)(CO)2* → Rh(CO)2* + (EtCp)*", "note": "Its top is the highest of several saddles.", "rev-vdW-DF2": [-0.74, 0.33, 10.4, 10.8, 11.1], "r²SCAN+rVV10": [-0.96, 0.23, 11.5, 11.7, 11.9], "optB88-vdW": [-0.57, 0.37, 10.0, 10.5, 10.9], "RPBE": [-0.05, 0.88, 4.6, 6.0, 7.0], "bonds_at_the_saddle": "Rh–C 2.94 Å", "log10_prefactor": 13.7}, {"step": "(EtCp)* → cyclo[C(CHCH3)CHCHCHCH]* + H*", "rev-vdW-DF2": [-0.46, 0.34, 10.3, 10.8, 11.2], "r²SCAN+rVV10": [-0.56, 0.31, 10.7, 11.1, 11.4], "optB88-vdW": [-0.39, 9.4, 10.1, 10.5], "RPBE": [-0.27, 0.48, 8.9, 9.7, 10.2], "bonds_at_the_saddle": "C–H 1.42 Å", "log10_prefactor": 13.8}, {"step": "cyclo[C(CHCH3)CHCHCHCH]* → cyclo[C(CHCH2)CHCHCHCH]* + H*", "rev-vdW-DF2": [-0.15, 0.6, 7.4, 8.3, 9.0], "r²SCAN+rVV10": [-0.24, 0.57, 7.7, 8.6, 9.2], "optB88-vdW": [-0.04, 0.71, 6.2, 7.4, 8.2], "RPBE": [0.04, 0.75, 5.9, 7.1, 7.9], "bonds_at_the_saddle": "C–H 1.34 Å", "log10_prefactor": 13.6}, {"step": "cyclo[C(CHCH2)CHCHCHCH]* → cyclo[C(CHCH)CHCHCHCH]* + H*", "rev-vdW-DF2": [0.0, 0.54, 8.7, 9.5, 10.0], "r²SCAN+rVV10": [-0.07, 0.51, 9.0, 9.7, 10.2], "optB88-vdW": [0.11, 0.64, 7.6, 8.5, 9.2], "RPBE": [0.12, 0.66, 7.4, 8.4, 9.1], "bonds_at_the_saddle": "C–H 1.61 Å", "log10_prefactor": 14.2}, {"step": "cyclo[C(CHCH)CHCHCHCH]* → cyclo[C(CHC)CHCHCHCH]* + H*", "rev-vdW-DF2": [0.0, 0.55, 8.5, 9.3, 9.9], "r²SCAN+rVV10": [-0.05, 0.56, 8.4, 9.3, 9.9], "optB88-vdW": [0.05, 0.62, 7.8, 8.8, 9.4], "RPBE": [0.02, 0.59, 8.0, 9.0, 9.6], "bonds_at_the_saddle": "C–H 1.59 Å", "log10_prefactor": 14.2}, {"step": "cyclo[C(CHC)CHCHCHCH]* → CHCHCHCHCCHC*", "rev-vdW-DF2": [0.27, 1.13, 1.5, 3.5, 4.9], "r²SCAN+rVV10": [0.23, 1.18, 0.9, 3.1, 4.5], "optB88-vdW": [0.34, 1.2, 0.8, 2.9, 4.4], "RPBE": [0.34, 1.2, 0.7, 2.9, 4.4], "bonds_at_the_saddle": "C–C 1.96 Å", "log10_prefactor": 13.5}, {"step": "CHCHCHCHCCHC* → CCHCHCHCCHC* + H*", "rev-vdW-DF2": [-0.17, 9.6, 10.3, 10.7], "r²SCAN+rVV10": [-0.29, 0.35, 10.4, 10.9, 11.3], "optB88-vdW": [-0.1, 0.51, 8.8, 9.6, 10.2], "RPBE": [-0.12, 0.49, 9.0, 9.7, 10.3], "bonds_at_the_saddle": "C–H 1.55 Å", "log10_prefactor": 14.0}, {"step": "Rh(CO)2* → Rh(CO)* + CO*", "rev-vdW-DF2": [0.16, 0.29, 10.0, 10.6, 11.0], "r²SCAN+rVV10": [0.25, 0.35, 9.4, 10.1, 10.5], "optB88-vdW": [0.13, 0.24, 10.6, 11.0, 11.4], "RPBE": [0.0, 0.12, 11.8, 12.0, 12.2], "bonds_at_the_saddle": "Rh–O 3.14 Å", "log10_prefactor": 13.1}, {"step": "Rh(CO)* → Rh* + CO*", "rev-vdW-DF2": [0.14, 0.35, 9.2, 9.9, 10.3], "r²SCAN+rVV10": [0.17, 0.31, 9.6, 10.2, 10.6], "optB88-vdW": [0.18, 0.34, 9.3, 9.9, 10.4], "RPBE": [0.25, 0.42, 8.5, 9.3, 9.8], "bonds_at_the_saddle": "Rh–C 2.54 Å", "log10_prefactor": 12.9}, {"step": "Rh* → Rh(s)", "reaction_energy_eV": {"rev-vdW-DF2": -1.55, "r²SCAN+rVV10": -1.62, "optB88-vdW": -1.47, "RPBE": -1.36}}, {"step": "CO* + O* → CO2*", "times": "2", "rev-vdW-DF2": [0.95, 1.43, -2.1, 0.6, 2.5], "r²SCAN+rVV10": [1.12, 1.54, -3.2, -0.3, 1.7], "optB88-vdW": [0.86, 1.39, -1.6, 1.0, 2.9], "RPBE": [0.38, 1.36, -1.2, 1.3, 3.1], "bonds_at_the_saddle": "O–C 1.78 Å", "log10_prefactor": 13.2}, {"step": "CO2* → CO2(g)", "times": "2", "rev-vdW-DF2": [0.17, 0.17, 12.3, 12.4, 12.5], "r²SCAN+rVV10": [0.27, 0.27, 11.3, 11.6, 11.8], "optB88-vdW": [0.23, 0.23, 11.7, 11.9, 12.1], "RPBE": [-0.11, 0.0, 13.0, 13.1, 13.1], "log10_prefactor": 14.0}, {"step": "H* + O* → OH*", "times": "5", "rev-vdW-DF2": [0.29, 1.29, 0.6, 2.9, 4.5], "r²SCAN+rVV10": [0.29, 1.4, -0.6, 1.9, 3.7], "optB88-vdW": [0.25, 1.3, 0.4, 2.8, 4.4], "RPBE": [0.3, 1.27, 0.8, 3.1, 4.7], "bonds_at_the_saddle": "O–H 1.36 Å", "log10_prefactor": 14.2}, {"step": "2 OH* → H2O* + O*", "times": "5/2", "rev-vdW-DF2": [-0.26, 0.11, 12.1, 12.2, 12.2], "r²SCAN+rVV10": [-0.11, 0.26, 10.5, 10.9, 11.1], "optB88-vdW": [-0.26, 0.11, 12.1, 12.2, 12.2], "RPBE": [-0.53, 0.0, 13.0, 13.1, 13.1], "bonds_at_the_saddle": "O–H 1.32 Å, H–O 1.14 Å", "log10_prefactor": 13.2}, {"step": "H2O* → H2O(g)", "times": "5/2", "rev-vdW-DF2": [0.5, 0.5, 10.1, 10.8, 11.3], "r²SCAN+rVV10": [0.64, 0.64, 8.6, 9.6, 10.2], "optB88-vdW": [0.51, 0.51, 10.0, 10.7, 11.2], "RPBE": [0.08, 0.08, 13.0, 13.1, 13.1], "log10_prefactor": 15.2}]}, {"dose": "H2O2", "sum": "CCHCHCHCCHC* + 41/2 H2O2(g) → 7 CO2(g) + 45/2 H2O(g) + 9/2 O*", "steps": [{"step": "H2O2(g) → H2O2*", "times": "41/2", "rev-vdW-DF2": [-0.63, 0.0, 5.1, 5.1, 5.1], "r²SCAN+rVV10": [-0.79, 0.0, 5.1, 5.1, 5.1], "optB88-vdW": [-0.66, 0.0, 5.1, 5.1, 5.1], "RPBE": [-0.07, 0.0, 3.1, 3.1, 3.2]}, {"step": "H2O2* → 2 OH*", "times": "41/2", "rev-vdW-DF2": [-2.84, 0.04, 12.0, 12.1, 12.1], "r²SCAN+rVV10": [-3.21, 0.04, 12.0, 12.0, 12.1], "optB88-vdW": [-2.83, 0.03, 12.0, 12.1, 12.1], "RPBE": [-2.35, 0.1, 11.3, 11.5, 11.6], "bonds_at_the_saddle": "O–O 1.52 Å", "log10_prefactor": 12.4}, {"step": "2 OH* → H2O* + O*", "times": "45/2", "values": "as above"}, {"step": "CCHCHCHCCHC* + O* → CCHCCHCHCHCO*", "rev-vdW-DF2": [0.11, 1.67, -4.5, -1.4, 0.7], "r²SCAN+rVV10": [0.18, 1.84, -6.3, -2.9, -0.5], "optB88-vdW": [0.1, 1.68, -4.6, -1.5, 0.7], "RPBE": [0.03, 1.68, -4.6, -1.5, 0.7], "bonds_at_the_saddle": "C–O 1.91 Å", "log10_prefactor": 13.3}, {"step": "CCHCCHCHCHCO* → CHCHCHCCHC* + CO*", "rev-vdW-DF2": [-0.47, 0.75, 6.4, 7.8, 8.7], "r²SCAN+rVV10": [-0.46, 0.83, 5.6, 7.0, 8.1], "optB88-vdW": [-0.41, 0.74, 6.6, 7.9, 8.8], "RPBE": [-0.6, 0.54, 8.6, 9.6, 10.2], "bonds_at_the_saddle": "C–C 1.81 Å", "log10_prefactor": 14.3}, {"step": "CHCHCHCCHC* → CCHCHCCHC* + H*", "rev-vdW-DF2": [-0.27, 0.34, 10.7, 11.1, 11.5], "r²SCAN+rVV10": [-0.34, 0.31, 10.9, 11.4, 11.7], "optB88-vdW": [-0.22, 0.39, 10.1, 10.6, 11.0], "RPBE": [-0.24, 0.37, 10.3, 10.8, 11.2], "bonds_at_the_saddle": "C–H 1.56 Å", "log10_prefactor": 14.1}, {"step": "CCHCHCCHC* + O* → CCHCHC(O)CHC*", "rev-vdW-DF2": [0.36, 1.25, 0.0, 2.3, 4.0], "r²SCAN+rVV10": [0.38, 1.45, -2.2, 0.5, 2.4], "optB88-vdW": [0.33, 1.14, 1.1, 3.2, 4.8], "RPBE": [0.3, 1.11, 1.4, 3.5, 4.9], "bonds_at_the_saddle": "C–O 2.02 Å", "log10_prefactor": 13.2}, {"step": "CCHCHC(O)CHC* → CCHCO* + CHCHC*", "rev-vdW-DF2": [0.11, 0.86, 4.7, 6.3, 7.4], "r²SCAN+rVV10": [0.06, 0.98, 3.4, 5.2, 6.5], "optB88-vdW": [0.14, 0.84, 5.0, 6.5, 7.6], "RPBE": [0.04, 0.66, 6.9, 8.1, 8.9], "bonds_at_the_saddle": "C–C 1.93 Å", "log10_prefactor": 13.9}, {"step": "CCHCO* → CHC* + CO*", "rev-vdW-DF2": [-0.61, 0.63, 8.0, 9.1, 9.9], "r²SCAN+rVV10": [-0.65, 0.71, 7.1, 8.4, 9.3], "optB88-vdW": [-0.57, 0.55, 8.8, 9.8, 10.5], "RPBE": [-0.71, 0.41, 10.3, 11.0, 11.6], "bonds_at_the_saddle": "C–C 2.02 Å", "log10_prefactor": 14.7}, {"step": "CHCHC* → CCHC* + H*", "rev-vdW-DF2": [0.23, 0.75, 6.4, 7.6, 8.4], "r²SCAN+rVV10": [0.19, 0.75, 6.4, 7.6, 8.4], "optB88-vdW": [0.32, 0.84, 5.5, 6.8, 7.8], "RPBE": [0.29, 0.81, 5.8, 7.1, 8.0], "bonds_at_the_saddle": "C–H 1.63 Å", "log10_prefactor": 14.2}, {"step": "CCHC* → CHC* + C*", "rev-vdW-DF2": [-0.02, 1.13, 2.1, 4.2, 5.6], "r²SCAN+rVV10": [-0.18, 1.13, 2.2, 4.2, 5.6], "optB88-vdW": [0.04, 1.13, 2.2, 4.2, 5.6], "RPBE": [0.07, 1.18, 1.6, 3.7, 5.2], "bonds_at_the_saddle": "C–C 2.15 Å", "log10_prefactor": 14.1}, {"step": "CHC* → CH* + C*", "times": "2", "rev-vdW-DF2": [-0.45, 0.87, 3.6, 5.2, 6.3], "r²SCAN+rVV10": [-0.57, 0.85, 3.9, 5.4, 6.5], "optB88-vdW": [-0.45, 0.86, 3.7, 5.2, 6.3], "RPBE": [-0.42, 0.87, 3.6, 5.1, 6.3], "bonds_at_the_saddle": "C–C 2.29 Å", "log10_prefactor": 12.8}, {"step": "H2O* → H2O(g)", "times": "45/2", "values": "as above"}, {"step": "CH* → C* + H*", "times": "2", "rev-vdW-DF2": [0.28, 1.03, 3.5, 5.2, 6.4], "r²SCAN+rVV10": [0.17, 0.98, 3.9, 5.6, 6.8], "optB88-vdW": [0.35, 1.09, 2.8, 4.6, 5.9], "RPBE": [0.37, 1.1, 2.7, 4.5, 5.9], "bonds_at_the_saddle": "C–H 1.61 Å", "log10_prefactor": 14.2}, {"step": "C* + O* → CO*", "times": "5", "rev-vdW-DF2": [-0.96, 1.84, -6.1, -2.7, -0.3], "r²SCAN+rVV10": [-0.79, 2.03, -8.2, -4.4, -1.8], "optB88-vdW": [-1.0, 1.84, -6.1, -2.7, -0.3], "RPBE": [-1.24, 1.8, -5.7, -2.4, 0.0], "bonds_at_the_saddle": "C–O 1.86 Å", "log10_prefactor": 13.5}, {"step": "CO* + O* → CO2*", "times": "7", "values": "as above"}, {"step": "CO2* → CO2(g)", "times": "7", "values": "as above"}, {"step": "H* + O* → OH*", "times": "4", "values": "as above"}]}]}, "competing_reactions": {"fastest_steps_of_each_reactant_and_ligand": {"Rh(EtCp)(CO)2*": [{"step": "Rh(EtCp)(CO)2* → Rh(EtCp)(CO)* + CO*", "rev-vdW-DF2": [-0.55, 0.04, 12.6, 12.6, 12.7], "r²SCAN+rVV10": [-0.57, 0.02, 12.8, 12.8, 12.8], "optB88-vdW": [-0.49, 0.04, 12.6, 12.6, 12.7], "RPBE": [-0.53, 0.1, 11.9, 12.1, 12.2], "bonds_at_the_saddle": "Rh–C 2.46 Å", "log10_prefactor": 13.0}, {"step": "Rh(EtCp)(CO)2* → Rh(CO)2* + (EtCp)*", "values": "as above"}, {"step": "Rh(EtCp)(CO)2* → Rh(cyclo[C(CHCH3)CHCHCHCH])(CO)2* + H*", "rev-vdW-DF2": [-0.81, 0.53, 8.9, 9.6, 10.1], "r²SCAN+rVV10": [-1.08, 0.5, 9.3, 9.9, 10.4], "optB88-vdW": [-0.56, 0.62, 8.0, 8.9, 9.5], "RPBE": [0.07, 0.83, 5.7, 7.0, 7.9], "bonds_at_the_saddle": "C–H 1.57 Å", "log10_prefactor": 14.3}, {"step": "Rh(EtCp)(CO)2* → Rh(EtCp)(CO)2(g)", "rev-vdW-DF2": [3.37, 3.37, -16.7, -10.5, -6.2], "r²SCAN+rVV10": [3.89, 3.89, -22.2, -15.1, -10.1], "optB88-vdW": [3.41, 3.41, -17.1, -10.9, -6.5], "RPBE": [1.35, 1.35, 4.8, 7.2, 8.9], "log10_prefactor": 19.1}], "H2O2*": [{"step": "H2O2* → 2 OH*", "values": "as above"}, {"step": "H2O2* → H2O2(g)", "rev-vdW-DF2": [0.63, 0.63, 9.1, 10.2, 10.9], "r²SCAN+rVV10": [0.79, 0.79, 7.4, 8.8, 9.7], "optB88-vdW": [0.66, 0.66, 8.9, 9.9, 10.7], "RPBE": [0.07, 0.07, 13.0, 13.1, 13.1], "log10_prefactor": 15.7}, {"step": "H2O2* → OOH* + H*", "note": "Its top isn't a converged saddle, but is held where a learned potential's was. In DFT further bonds parted beyond its top.", "rev-vdW-DF2": [-0.26, 9.1, 9.6, 10.0], "r²SCAN+rVV10": [-0.25, 0.42, 9.2, 9.7, 10.0], "optB88-vdW": [-0.24, 0.48, 8.6, 9.2, 9.6], "RPBE": [-0.1, 0.68, 6.5, 7.4, 8.1], "log10_prefactor": 13.4}], "(EtCp)*": [{"step": "(EtCp)* → cyclo[C(CHCH3)CHCHCHCH]* + H*", "values": "as above"}, {"step": "(EtCp)* + O* → cyclo[C(CHCH3)CHCHCHCH]* + OH*", "rev-vdW-DF2": [-0.17, 1.08, 2.7, 4.5, 5.8], "r²SCAN+rVV10": [-0.27, 1.16, 1.8, 3.8, 5.2], "optB88-vdW": [-0.14, 1.08, 2.7, 4.5, 5.8], "RPBE": [0.03, 1.02, 3.3, 5.0, 6.2], "bonds_at_the_saddle": "C–H 1.44 Å, H–O 1.14 Å", "log10_prefactor": 14.0}], "CO*": [{"step": "CO* → CO(g)", "rev-vdW-DF2": [2.1, 2.1, -5.7, -1.9, 0.7], "r²SCAN+rVV10": [2.3, 2.3, -7.8, -3.7, -0.8], "optB88-vdW": [2.0, 2.0, -4.6, -1.0, 1.5], "RPBE": [1.58, 1.58, -0.2, 2.7, 4.6], "log10_prefactor": 16.6}, {"step": "CO* → C* + O*", "rev-vdW-DF2": [0.96, 2.8, -16.9, -11.8, -8.2], "r²SCAN+rVV10": [0.79, 2.83, -17.2, -12.1, -8.4], "optB88-vdW": [1.0, 2.84, -17.4, -12.2, -8.5], "RPBE": [1.24, 3.04, -19.5, -13.9, -10.0], "bonds_at_the_saddle": "C–O 1.86 Å", "log10_prefactor": 12.8}]}, "the_precursor_alone": {"about": "One dose and purge of the precursor on the clean face at 400 °C, in rev-vdW-DF2's simulation.", "gases_given_off_less_taken_up_per_nm2": {"H2(g)": 9.5, "CO(g)": 9.3, "Rh(EtCp)(CO)2(g)": -4.7, "cyclo[C(CHCH3)CHCHCHCH](g)": 1.8}, "left_on_each_nm2": {"CCHCHC(C)CHC*": 2.9}, "one_of_its_routes": "Rh(EtCp)(CO)2(g) → Rh(s) + cyclo[C(CHCH3)CHCHCHCH](g) + 2 CO(g) + 1/2 H2(g)", "steps": [{"step": "Rh(EtCp)(CO)2(g) → Rh(EtCp)(CO)2*", "values": "as above"}, {"step": "Rh(EtCp)(CO)2* → Rh(EtCp)(CO)* + CO*", "values": "as above"}, {"step": "Rh(EtCp)(CO)* → Rh(EtCp)* + CO*", "rev-vdW-DF2": [-0.06, 0.11, 11.5, 11.7, 11.9], "r²SCAN+rVV10": [-0.08, 0.08, 11.8, 12.0, 12.1], "optB88-vdW": [-0.01, 0.1, 11.6, 11.8, 12.0], "RPBE": [-0.15, 0.06, 12.0, 12.1, 12.2], "bonds_at_the_saddle": "Rh–C 2.71 Å", "log10_prefactor": 12.7}, {"step": "Rh(EtCp)* → Rh(cyclo[C(CHCH3)CHCHCHCH])* + H*", "rev-vdW-DF2": [-0.28, 0.82, 5.4, 6.6, 7.5], "r²SCAN+rVV10": [-0.47, 0.79, 5.7, 6.9, 7.7], "optB88-vdW": [-0.08, 0.92, 4.3, 5.7, 6.8], "RPBE": [0.58, 1.18, 1.5, 3.4, 4.8], "bonds_at_the_saddle": "C–H 1.57 Å", "log10_prefactor": 13.8}, {"step": "Rh(cyclo[C(CHCH3)CHCHCHCH])* → Rh* + cyclo[C(CHCH3)CHCHCHCH]*", "rev-vdW-DF2": [-0.01, 0.33, 9.3, 9.9, 10.3], "r²SCAN+rVV10": [0.01, 0.34, 9.1, 9.8, 10.2], "optB88-vdW": [-0.06, 0.29, 9.7, 10.2, 10.6], "RPBE": [0.03, 0.44, 8.1, 8.9, 9.4], "bonds_at_the_saddle": "Rh–C 2.57 Å", "log10_prefactor": 12.7}, {"step": "cyclo[C(CHCH3)CHCHCHCH]* → cyclo[C(CHCH3)CHCHCHCH](g)", "rev-vdW-DF2": [3.64, 3.64, -19.2, -12.5, -7.9], "r²SCAN+rVV10": [4.16, 4.16, -24.9, -17.2, -11.8], "optB88-vdW": [3.5, 3.5, -17.7, -11.3, -6.8], "RPBE": [1.64, 1.64, 2.0, 5.0, 7.1], "log10_prefactor": 19.4}, {"step": "CO* → CO(g)", "times": "2", "values": "as above"}, {"step": "2 H* → H2*, with no saddle by assumption", "times": "1/2", "note": "Many starts of H2* fell apart as they relaxed on the learned potential PET-MAD, so the simulation lets it split and rejoin with no saddle, beside any path that has one. DFT didn't test that.", "reaction_energy_eV": {"rev-vdW-DF2": 0.57, "r²SCAN+rVV10": 0.62, "optB88-vdW": 0.53, "RPBE": 0.53}}, {"step": "H2* → H2(g)", "times": "1/2", "rev-vdW-DF2": [0.47, 0.47, 9.4, 10.2, 10.7], "r²SCAN+rVV10": [0.65, 0.65, 7.4, 8.6, 9.3], "optB88-vdW": [0.39, 0.39, 10.3, 10.9, 11.3], "RPBE": [0.22, 0.22, 12.0, 12.3, 12.6], "log10_prefactor": 14.3}, {"step": "Rh* → Rh(s)", "values": "as above"}]}, "by_thermodynamics": {"about": "Each reactant's most favourable overall reaction by itself or with the film, whatever its rate, among the calculated solids and this network's gases, by rev-vdW-DF2's free energy at 300 °C.", "Rh(EtCp)(CO)2": {"reaction": "Rh(EtCp)(CO)2(g) → Rh(s) + 23/4 C(s) + CO2(g) + 9/4 CH4(g)", "electronic energy, and free energy at 200, 300 and 400 °C with each gas at 1 bar, in eV": {"rev-vdW-DF2": [-3.59, -4.76, -4.98, -5.18], "r²SCAN+rVV10": [-3.7, -4.86, -5.08, -5.29], "optB88-vdW": [-3.64, -4.8, -5.02, -5.23], "RPBE": [-2.69, -3.86, -4.08, -4.28]}, "agreement": "The functionals agree on the sign at 300 °C, where they differ by up to 1.00 eV, or 21% of its mean size."}, "H2O2": {"reaction": "1/2 Rh(s) + H2O2(g) → 1/2 RhO2(s) + H2O(g)", "electronic energy, and free energy at 200, 300 and 400 °C with each gas at 1 bar, in eV": {"rev-vdW-DF2": [-2.43, -2.3, -2.27, -2.24], "r²SCAN+rVV10": [-2.66, -2.53, -2.5, -2.47], "optB88-vdW": [-2.54, -2.41, -2.38, -2.35], "RPBE": [-2.05, -1.92, -1.89, -1.86]}, "agreement": "The functionals agree on the sign at 300 °C, where they differ by up to 0.61 eV, or 27% of its mean size."}}, "decomposition_in_the_gas": {"method": "Single points in Gaussian bases in our DFT code, on PBE0-D3(BJ) structures, for the single steps that a search with the learned potential OrbMol-v2 found likeliest. Saddles have transition-state theory's rates, and bonds that break without one a ceiling, from rejoining at every collision. The rates are for 10 Pa of the vapour in 100 Pa of N2, and are forward ones alone, so less is lost where the products rejoin. Surfaces, chains and routes of several steps aren't counted, and can be far faster. Against 5 measured rates of silanes' and aluminium alkyls' eliminations at high pressure, the rates were off by a mean factor of 18.1 in ωB97M-V, 19.8 in PBE0-D3(BJ) and 86.0 in r²SCAN-D4. As free-energy barriers, in ωB97M-V, 8 differences between them of over 0.2 eV (0.68 on average) were 29% off, and 100% had the right sign. So ωB97M-V missed our pass mark (tenfold, with differences under 50% off and 85% right in sign). No transition metal's rate was checked, nor the slowing at low pressure. These rates aren't in the simulation.", "Rh(EtCp)(CO)2": {"fastest_at_400_°C": "Rh(EtCp)(CO)2 → Rh(EtCp)(CO) + CO", "log10 of a ceiling on the calculated channels' forward rate per second at 200, 300 and 400 °C": {"ωB97M-V": [-4.7, -0.7, 2.1], "PBE0-D3(BJ)": [-7.9, -3.3, -0.1], "r²SCAN-D4": [-9.3, -4.5, -1.1], "ωB97M(2)": [-7.3, -2.9, 0.3], "CCSD(T)": [-6.4, -2.1, 0.9]}}, "H2O2": {"fastest_at_400_°C": "H2O2 → 2 OH", "doubts": ["The total lacks H2O2 → H2 + O2, which has no rate but may be faster."], "log10 of a ceiling on the calculated channels' forward rate per second at 200, 300 and 400 °C": {"ωB97M-V": [-11.9, -8.1, -5.5], "PBE0-D3(BJ)": [-11.1, -7.5, -4.9], "r²SCAN-D4": [-10.5, -7.0, -4.5], "ωB97M(2)": [-12.1, -8.3, -5.6], "CCSD(T)": [-11.5, -7.8, -5.2]}}}}, "simulated_growth": {"about": "Simulated every 25 °C. Growth is the metal's atoms a nm² in the last cycle, and counts from 0.15. It's unlimited, as in chemical vapour deposition, if it's over 30 or if a dose of the precursor by itself still deposits over a quarter as much after 200 to 1,900 s of it, on the shared steps, which lack any traps or routes that this cycle's add. That deposit may then still be changing, by tenfold or more. What one reactant deposits otherwise is named at about that share, and etching is a net loss of the metal. Such rates assume an endless supply of gas. Self-limited growth needn't be saturated, since the cycle may clear the residues that stop a reactant by itself. A window is where growth is self-limited, the metal's share of the deposit is within 9 at.% of the film's, the precursor doesn't go on depositing with its residues, and no foreign solid is named. One is named only if it's favoured at the end of every dose (in unlimited growth, of the precursor's), among the elements and the incomplete set of compounds, nearly all binary, that were calculated. The face also has to hold over one atom a nm² of each of its foreign elements, even if only in whole ligands, so a solid may be favoured within a window too. Of several, the one that gains most for each of its atoms is named, though another may be more stable. Where the cycles swing, and no solid passes that test in all of them, one that passes it in over half of them is named. Wherever growth passed those tests as self-limited, up to five cycles were also run with the precursor's dose 100 times as long, and likewise with that of any co-reactant with Al or Zn. The precursor's part of a deposit is its metal, and that co-reactant's is all the rest. Unless that part was then under 4.5 atoms a nm², or under 7.5 times the usual growth, whole runs followed with the dose 10 and 100 times as long, and one that swings gives its mean. A rise from one length to the next is steep if each usual dose's length adds over 0.15 atoms a nm², and over a quarter of the usual growth. Growth doesn't count as self-limited where that part passes 45 atoms a nm² (80 for the precursor on a metal, with a co-reactant of Si or B, or with one of Al or Zn where the precursor alone deposits under 0.15) with or after a steep rise, even if it then levels off. Where the hundredfold dose gave under 45, but over 13.5 and over 22.5 times the usual growth, a dose 1,000 times as long was run too, which counts only if its own rise is steep. All those runs start from the clean face, which a longer dose can poison sooner, so a rise can be missed. The amounts are given up to 400 °C, and not for the further runs. All four functionals put every checked deposition from a halide, a carbonyl or RuO4 too far uphill, by about half of its enthalpy's mean size, so a lack of growth, or etching, may be false even where they agree.", "doubt": "The precursor's carbon has no sink in the model's main runs, so any that stays shuts the face, and limits the growth by assumption. A lack of deposition by the precursor alone, or a window's upper end, is therefore no sign that it's stable. In the other limit, if its carbon can also become graphite with no barrier, which may be too easy, the precursor alone first goes on depositing at 325 °C in rev-vdW-DF2. Only bare C atoms and chains become graphite, so any other fragments can jam the face, and delay that by over 100 K. At 250 °C in r²SCAN+rVV10 the cycles don't settle, but swing, and their mean is given. Such swings need the model's uniform layer, and may not be real. Whether rev-vdW-DF2 has a window rests on which adsorbates are assumed to crowd each other.", "rev-vdW-DF2": {"outcomes": {"50 to 175 °C": "no growth of Rh, with solid C favoured", "200 °C": "self-limited growth, with solid C favoured", "225 to 575 °C": "self-limited growth", "600 to 650 °C": "unlimited growth, with solid C favoured"}, "°C": [100, 150, 200, 250, 300, 350, 400], "Rh in a cycle": [0, 0.0099, 2.9, 3.4, 3.7, 4.4, 7.6], "Rh from the precursor alone, with no sink for its carbon": [0, 0, 0, 0.0074, 0.013, 0.021, 0.024], "Rh from the precursor alone, if its residues can form solids, and its carbon graphite, with no barrier": [0, 0, 0, 12, 17], "still_changing_in_the_last_cycle": "150 °C", "C left in broken ligands by its first dose": [15, 20, 20, 20, 20, 20, 20], "at_175_°C_where_the_cycles_give_no_growth": {"left_on_each_nm2": {"O*": 8.5, "CCHC*": 2.5, "CHCCH*": 1.4, "CCHCHC(C)CHC*": 0.76}, "most_limiting_step": "Rh(EtCp)(CO)2* → Rh(cyclo[C(CHCH3)CHCHCHCH])(CO)2* + H*, in the dose and purge of Rh(EtCp)(CO)2. Its barrier on the bare face is 0.53 eV. Made ten times faster both ways, it raises the growth a few cycles later from 0.0059 to 0.027, the most of 26 tried that pile up no residue. Over the last 20 of 200 more cycles the mean growth is 0.011 with that haste, and 0.0059 without."}}, "r²SCAN+rVV10": {"outcomes": {"50 to 225 °C": "no growth of Rh, with solid C favoured", "250 °C": "self-limited growth, with solid C favoured", "275 to 600 °C": "self-limited growth", "625 to 650 °C": "unlimited growth, with solid C favoured"}, "°C": [100, 150, 200, 250, 300, 350, 400], "Rh in a cycle": [0, 0.0064, 0.012, 0.88, 3.0, 3.1, 3.2], "Rh from the precursor alone, with no sink for its carbon": [0.0077, 0, 0, 0, 0, 0, 0], "Rh from the precursor alone, if its residues can form solids, and its carbon graphite, with no barrier": [0.0077, 0, 0, 0, 0.022, 0.068, 7.9], "where_the_layer_swings_from_cycle_to_cycle_so_that_the_last_ones'_mean_is_given": "250 °C", "C left in broken ligands by its first dose": [14, 19, 21, 21, 21, 21, 21], "at_225_°C_where_the_cycles_give_no_growth": {"left_on_each_nm2": {"O*": 8.0, "CHCCH*": 1.7, "CCHC*": 1.2, "CCHCHC(C)CHC*": 0.97}, "most_limiting_step": "cyclo[C(CHCH3)CHCHCHCH]* → cyclo[C(CHCH3)CHCHCHCH](g), in the dose and purge of Rh(EtCp)(CO)2. Its barrier on the bare face is 4.16 eV. Made ten times faster both ways, it raises the growth a few cycles later from 0.015 to 0.061, the most of 45 tried that pile up no residue. Over the last 20 of 200 more cycles the mean growth is 0.051 with that haste, and 0.012 without."}}, "optB88-vdW": {"outcomes": {"50 to 150 °C": "no growth of Rh, with solid C favoured", "175 to 200 °C": "self-limited growth, with solid C favoured", "225 to 300 °C": "self-limited growth", "325 to 350 °C": "growth; the deposit rises steeply with a longer dose of Rh(EtCp)(CO)2, to several layers", "375 to 650 °C": "unlimited growth, with solid C favoured"}, "°C": [100, 150, 200, 250, 300, 350, 400], "Rh in a cycle": [0, 0, 3.8, 5.3, 11, 26, 72], "Rh from the precursor alone, with no sink for its carbon": [0.011, 0.011, 0.029, 0.028, 0.033, 0.053, 0.37], "Rh from the precursor alone, if its residues can form solids, and its carbon graphite, with no barrier": [0.011, 0.011, 0.27, 0.61, 110, 130], "atoms a nm² in a cycle with longer doses of Rh(EtCp)(CO)2": {"300 °C": {"times as long": [1, 10, 100], "Rh": [11, 30, 120]}, "325 °C": {"times as long": [1, 10, 100], "Rh": [16, 57, 210]}, "350 °C": {"times as long": [1, 10, 100], "Rh": [26, 110, 310]}}, "earlier_cycles_that_did_grow_where_the_last_doesn't,_if_ten_or_more": {"150 °C": 11}, "C left in broken ligands by its first dose": [15, 20, 20, 20, 20, 20, 20], "at_150_°C_where_the_cycles_give_no_growth": {"left_on_each_nm2": {"O*": 9.3, "CHCCH*": 2.5, "CCHC*": 1.2, "CCHCHC(C)CHC*": 0.5}, "most_limiting_step": "OOH* → O2* + H*, in the dose and purge of H2O2. Its barrier on the bare face is 0.45 eV. Made ten times faster both ways, it raises the growth a few cycles later from 5.9e-05 to 0.0017, the most of 39 tried that pile up no residue. Over the last 20 of 200 more cycles the mean growth is 0.0017 with that haste, and 5.2e-05 without."}}, "RPBE": {"outcomes": {"50 °C": "no growth of Rh, with solid C favoured", "75 to 100 °C": "unlimited growth, with solid C favoured", "125 °C": "no growth of Rh, with solid C favoured", "150 °C": "unlimited growth, with solid C favoured", "175 °C": "growth, with solid C favoured; the deposit rises steeply with a longer dose of Rh(EtCp)(CO)2, to several layers", "200 to 650 °C": "unlimited growth, with solid C favoured"}, "°C": [100, 150, 200, 250, 300, 350, 400], "Rh in a cycle": [3.0, 0.36, 190, 860, 1200, 1100, 730], "Rh from the precursor alone, with no sink for its carbon": [1.1, 0.35, 7.7, 10, 9.5, 28, 70], "Rh from the precursor alone, if its residues can form solids, and its carbon graphite, with no barrier": [1.1, 0.47, 120, 1800, 3800, 13000], "atoms a nm² in a cycle with longer doses of Rh(EtCp)(CO)2": {"175 °C": {"times as long": [1, 10, 100], "Rh": [29, 100, 360]}}, "still_changing_in_the_last_cycle": "50 and 100 to 125 °C", "earlier_cycles_that_did_grow_where_the_last_doesn't,_if_ten_or_more": {"125 °C": 97}, "C left in broken ligands by its first dose": [0.42, 4.9, 16, 16, 16, 17, 15], "at_50_°C_where_the_cycles_give_no_growth": {"left_on_each_nm2": {"O*": 6.3, "cyclo[C(CHC)CHCHCHCH]*": 1.9, "CO*": 1.1}, "most_limiting_step": "None was confirmed. Making Rh(EtCp)(CO)* → Rh(CO)* + (EtCp)* ten times faster both ways raises the growth a few cycles later from 0.019 to 0.035, the most of 2 tried that pile up no residue, but that gain fades. Over the last 20 of 200 more cycles the mean growth is 1.5e-05 with that haste, and 1.7e-05 without. No other step was followed so long."}}, "rev-vdW-DF2, if every adsorbate crowds every other": {"50 to 225 °C": "no growth of Rh, with solid C favoured", "250 to 325 °C": "self-limited growth, with solid C favoured", "350 to 400 °C": "no growth of Rh, with solid RhO2 favoured", "425 to 500 °C": "self-limited growth", "525 to 650 °C": "unlimited growth, with solid C favoured"}}, "one_simulated_cycle": {"about": "Cycle 4 of rev-vdW-DF2's simulation at 325 °C, on each nm². Only the largest amounts are given.", "doses": [{"dose": "Rh(EtCp)(CO)2", "gases_given_off_less_taken_up": {"H2(g)": 7.7, "CO(g)": 4.1, "CO2(g)": 4.1, "Rh(EtCp)(CO)2(g)": -3.9, "cyclo[C(CHCH3)CHCHCHCH](g)": 1.0, "H2O(g)": 0.95, "C2H2(g)": 0.0053}, "left_after_its_purge": {"O*": 3.2, "CCHCHCHCCHC*": 1.4, "CCHCHC(C)CHC*": 1.2, "CCHC*": 0.25, "CCHCHC*": 0.06}}, {"dose": "H2O2", "gases_given_off_less_taken_up": {"H2O(g)": 120, "H2O2(g)": -120, "O2(g)": 34, "CO2(g)": 20, "H2(g)": 2.0, "CO(g)": 0.054}, "left_after_its_purge": {"O*": 8.6}}]}, "simulated_window_up_to_400_°C": {"rev-vdW-DF2": "225 to 400 °C", "r²SCAN+rVV10": "275 to 400 °C", "optB88-vdW": "225 to 300 °C", "RPBE": "none", "agreement": "The functionals disagree on whether there is one.", "rev-vdW-DF2, if every adsorbate crowds every other": "none", "rev-vdW-DF2, if the steps whose tops weren't found have no barrier": "225 to 400 °C", "what the precursor's own deposition leaves of each window if its carbon can also become graphite with no barrier": {"rev-vdW-DF2": "225 to 325 °C", "r²SCAN+rVV10": "275 to 350 °C", "optB88-vdW": "225 to 300 °C"}, "caveat": "Within rev-vdW-DF2's window, a long dose of the precursor by itself favours solid C. It might go on decomposing on that solid, which the model can't show, so a real window may end far lower.", "solids_within_a_cycle": "At 325 °C rev-vdW-DF2 favours solid C after Rh(EtCp)(CO)2, by 0.84 eV an atom; and RhO2 after H2O2, by 0.10 eV an atom. The model keeps such atoms on top, for another dose to remove, so a real film may be less pure, or that solid.", "self-limited growth, without the window's other conditions": {"rev-vdW-DF2": "200 to 400 °C", "r²SCAN+rVV10": "250 to 400 °C", "optB88-vdW": "175 to 300 °C", "RPBE": "none"}}}